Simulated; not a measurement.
{"formula": "SbN2F5", "space_group": "Immm", "property": "Seebeck coefficient against doping and temperature", "of": {"carriers": "electrons"}, "method": {"name": "Boltzmann equation at a constant relaxation time, on HSE06's bands with spin–orbit coupling, as our own script fitted them to its levels and r²SCAN's", "program": "The DFT code and BoltzTraP2 26.3.1", "known_error": "In our only tests with gaps over 1 eV in r²SCAN, on three oxides and TiCoSb, whose gaps reach 2.2 eV, it fell short of all 14 measured coefficients, typically by a third."}, "notes": ["BoltzTraP2 interpolated the bands from 181 k-points that symmetry leaves distinct, and misses further points near the edges by about 6 meV.", "Each mass is that of one parabolic band with as many electrons and the same conductivity or Seebeck coefficient.", "The values without an axis are for grains of all orientations side by side.", "While one sign of carrier conducts, the coefficient depends on how the relaxation time changes with energy, and not on its length. The second set of values has scattering in proportion to the density of states, which in doped crystals missed measurements by more, nearly always falling short, and sometimes had the wrong sign.", "The highest power factor is sought among the dopings of 10¹⁷ to 10²¹ per cm³ that give the coefficient the carriers' own sign, and leave the Fermi level within 0.5 eV of the gap.", "Doping only moves the Fermi level in the static crystal's bands, which is crude at 10²¹ per cm³. Phonon drag and polarons are left out, and whether the crystal can be so doped or so heated isn't calculated.", "The remaining notes are on the crystal's structure and ground state.", "The gap of a halide in r²SCAN+rVV10 is typically 25 to 35% too narrow, by our tests."], "caution": "Some of these results are doubtful; see the notes after them.", "values": {"net_doping_per_cm3": [1e+18, 1e+19, 1e+20, 1e+21], "seebeck_coefficient_microvolt_per_K": {"300 K": [-531, -334, -153, -46], "600 K": [-626, -428, -237, -88], "900 K": [-683, -485, -290, -121]}, "seebeck_coefficient_with_scattering_by_density_of_states_microvolt_per_K": {"300 K": [-476, -281, -110, -10], "600 K": [-566, -369, -179, -39], "900 K": [-620, -422, -229, -74]}, "seebeck_coefficient_by_axis_microvolt_per_K": {"a": {"300 K": [-534, -338, -157, -54], "600 K": [-635, -438, -247, -102], "900 K": [-699, -501, -307, -140]}, "b": {"300 K": [-527, -330, -149, -34], "600 K": [-614, -416, -223, -63], "900 K": [-660, -461, -266, -84]}, "c": {"300 K": [-527, -330, -148, -34], "600 K": [-614, -416, -223, -63], "900 K": [-660, -462, -266, -85]}}, "conductivity_over_relaxation_time_1e18_per_ohm_m_s": {"300 K": [0.022, 0.22, 2.2, 18], "600 K": [0.021, 0.21, 2.0, 17], "900 K": [0.019, 0.19, 1.9, 16]}, "conductivity_over_relaxation_time_by_axis_1e18_per_ohm_m_s": {"a": {"300 K": [0.036, 0.36, 3.5, 33], "600 K": [0.035, 0.35, 3.5, 33], "900 K": [0.034, 0.34, 3.4, 32]}, "b": {"300 K": [0.013, 0.13, 1.3, 8.8], "600 K": [0.012, 0.11, 1.1, 7.8], "900 K": [0.0097, 0.097, 0.94, 6.8]}, "c": {"300 K": [0.018, 0.18, 1.7, 12], "600 K": [0.016, 0.16, 1.5, 11], "900 K": [0.013, 0.13, 1.3, 9.3]}}, "fermi_level_above_the_conduction_band_bottom_eV": {"300 K": [-0.09, -0.03, 0.05, 0.23], "600 K": [-0.25, -0.13, 0.01, 0.22], "900 K": [-0.42, -0.24, -0.06, 0.2]}, "conductivity_mass_in_electron_masses": {"300 K": [1.3, 1.3, 1.3, 1.6], "600 K": [1.4, 1.4, 1.4, 1.7], "900 K": [1.5, 1.5, 1.5, 1.8]}, "seebeck_mass_in_electron_masses": {"300 K": [1.3, 1.3, 1.4, 1.6], "600 K": [1.4, 1.4, 1.4, 1.6], "900 K": [1.4, 1.4, 1.5, 1.5]}, "highest_power_factor_over_relaxation_time_1e10_W_per_m_K2_s": {"300 K": 5.2, "600 K": 14, "900 K": 24}, "doping_at_that_power_factor_per_cm3": {"300 K": 1e+20, "600 K": 4e+20, "900 K": 7e+20}, "seebeck_coefficient_at_that_power_factor_microvolt_per_K": {"300 K": -130, "600 K": -131, "900 K": -148}, "gap_of_these_bands_eV": 6.5}, "structure": {"cell": {"a": 4.052, "b": 7.412, "c": 8.667}, "sites": [["Sb", "2a", 0, 0, 0], ["N", "4h", 0, 0.0738, 0.5], ["F", "2b", 0, 0.5, 0.5], ["F", "8l", 0, 0.1759, 0.1521]], "relaxed_in": "r²SCAN+rVV10", "starting_structure": "a calculated one from the Alexandria database"}, "ground_state": {"method": "r²SCAN+rVV10", "program": "dft", "energy_above_hull_meV_per_atom": 21, "magnetic_order": "none"}, "notes_on_the_results": {"notes": ["The bands are r²SCAN's, corrected by a fit to HSE06's own levels at 100 k-points. Near the edges the fit misses a point that is left out of it by about 22 meV, on average.", "The bands have a gap of 6.50 eV, against a gap of 5.18 eV in r²SCAN with spin–orbit coupling.", "Within 0.3 eV of their bottom, the conduction bands have minima at Γ (one valley). Near the valence band's top the fit misses one of HSE06's own levels by 59 meV.", "The remaining notes are on the crystal's structure and ground state.", "The crystal's relaxation began in space group C2/m with 8 atoms in the primitive cell, and ended within 0.03 Å of the higher symmetry of space group Immm.", "Learned potentials relaxed some other structures of this formula and put them higher, and DFT didn't calculate them, so one may still be lower."]}, "run_times": {"this_property": ["r²SCAN single point, 2 runs (8 atoms): 7 s (81 k-points) and 12 s (375 k-points) on 4 vCPUs (AMD EPYC).", "r²SCAN single point with band energies, 2 runs (8 atoms, 81 k-points): 8 s (bands at 26 k-points) and 13 s (bands at 102 k-points) on 4 vCPUs (AMD EPYC).", "r²SCAN+SOC single point with band energies, 3 runs (8 atoms, 81 k-points): from 8 s (bands at 72 k-points) to 9 s (bands at 73 k-points) on 16 vCPUs (AMD EPYC), summing to 25 s.", "r²SCAN+SOC single point with band energies (8 atoms, 81 k-points, bands at 12 k-points): 12 s on 4 vCPUs (AMD EPYC).", "Gaussian-process model of a hybrid's correction to the bands, 5 runs: 2 to 4 s each on 4 vCPUs (AMD EPYC), summing to 12 s.", "HSE06+SOC single point with band energies, 4 runs (8 atoms, 45 k-points, light settings): from 33 s to 43 s (both of those: bands at 20 k-points) on 16 vCPUs (AMD EPYC), summing to 2.6 min.", "BoltzTraP2, band interpolation and Boltzmann transport (8 atoms, 10 bands, 181 irreducible k-points): 6 s on 4 vCPUs (AMD EPYC).", "BoltzTraP2, band interpolation and search for valleys (8 atoms, 10 bands, 181 irreducible k-points): 3 s on 4 vCPUs (AMD EPYC).", "Together these used 53 vCPU-minutes."]}}